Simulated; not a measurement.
{"material": "amorphous SiO₂/largely crystalline HfO₂ with an oxide layer of 75% Tc and 25% Na", "family": "dipole layers between amorphous silica and largely crystalline hafnia", "design": {"dopant": "Na", "codopant": "Tc", "share": 75}, "added_cations_1e14_per_cm2": {"Na": 1.81, "Tc": 5.44}, "method": "Learned potentials made this structure. NEP89 quenched the two films, and PET-MAD relaxed them, and then, with every mass set to 25 u, melted the middle of the stack at 5000 K, held it at 3200 K for 4.5 ps, cooled it to 1400 K in 9 ps and then to 100 K, and relaxed it. r²SCAN at 500 eV (PAW, Γ point, dipole correction) then relaxed it for up to 12 steps, towards 0.12 eV/Å. Atoms tagged 0 stayed where the potentials put them, and those tagged 2 moved as one body. The undoped stacks' and crystalline oxides' values were calculated beforehand in the DFT code, with the same PAW files. A threshold shift is the vacuum step of a blank, which is the same stack with a layer of HfO₂, less this stack's. In trials with Tc alone, no chain of bonds joined the silica to the hafnia in 8 of 11 cells. The shift of such a cell is that of two separate faces with the oxide between them, and not of a bonded gate stack.", "check_against_measurements": "This method missed its check: for six elements, differences between mean shifts were 0.32 V off, where 0.25 was allowed and predicting no change gives 0.44. That supports a large change's direction, and not its size. The other quantities are unchecked. No measured shift was compared for Na. No measured shift was compared for Tc.", "limits": "There is no silicon channel, gate metal or fixed charge, and the layer was put at the interface by hand. The potentials have no explicit long-range electrostatics. PET-MAD's energies favour large dipoles more than r²SCAN's do, so it probably exaggerates differences between layers. The slab's free faces can set its gap. The melt's height is fixed by an assumed volume for each oxide, which the added thickness mostly repeats.", "note": "This is one small glass. Its step scatters from glass to glass by 0.6 to 1.2 V, depending on the layer, so only the mean of many is a prediction. A state's shares are as the DFT code divides it among the atoms, and another division would give other shares.", "zero_of_the_shifts": "The blank only adds HfO₂ to HfO₂, which should shift nothing, yet its vacuum step lies 0.26 ± 0.05 V from that of the stack with no layer, for an unknown cause. So the zero of these shifts is unsure by about that much, and those from the blank were mostly more negative than the measured ones.", "r2SCAN": {"vacuum_step_hafnia_less_silica_eV": -1.084, "slab_gap_eV": 1.06, "highest_filled_state_shares": {"Si": 0.0, "O": 0.95, "Hf": 0.05, "Na": 0.0, "Tc": 0.0}, "lowest_empty_state_shares": {"Si": 0.0, "O": 0.46, "Hf": 0.03, "Na": 0.0, "Tc": 0.51}, "threshold_shift_V": -0.833, "largest_force_left_eV_per_angstrom": 0.076, "dopants": {"Na": {"effective_coordination_number": 3.65, "oxygen_bond_angstrom": 2.38, "share_of_its_oxygens_on_Si": 0.11, "share_of_its_oxygens_on_Hf": 0.44}, "Tc": {"effective_coordination_number": 4.11, "oxygen_bond_angstrom": 1.733, "share_of_its_oxygens_on_Si": 0.0, "share_of_its_oxygens_on_Hf": 0.46}}, "Si_O_Si_bridges": 48, "oxygens_on_one_Si": 0, "O_O_bonds": 0}, "structure_from_the_learned_potentials": {"cell_angstrom": [10.5, 10.5, 31.0], "elements": "Si Si O O Si O Si O O O O O Si O O O Si O O O O Si O O Si O O O O O Si O O O O O O Si O O Si O O O Si O O O O O O Si O Si O O O Si O Si Si O Si Si Si Si Si O Si O Si O O O O Hf O Hf O O Hf O O Hf Hf Hf O Hf Hf O Hf O O O O O O O O Hf Hf O O O Hf Hf O Hf O O O O O Hf O O Hf Hf O O O Hf O O O O O Hf O O O Hf Hf O O O O Hf Hf Hf O O O O O O Na O O O O Tc Tc O Tc Tc O O O O O O Tc O O O O Tc O O O O Na O", "tags": "111011001010100101001111001110011000111011100111001000000111101000000110222122221111121121111222212122212212221121122211112111211122212211212121111111111111111111111111111111", "positions_angstrom": [[9.717, 7.341, 11.539], [9.871, 4.389, 11.227], [9.508, 7.52, 9.924], [8.092, 8.083, 7.614], [0.189, 2.77, 8.934], [8.314, 7.698, 12.311], [3.524, 4.917, 7.639], [3.116, 3.634, 6.695], [1.819, 9.594, 10.104], [4.098, 6.416, 5.148], [4.173, 3.326, 11.294], [0.769, 2.7, 5.718], [1.481, 9.43, 11.696], [2.774, 8.664, 6.117], [2.64, 6.227, 7.28], [7.659, 1.386, 9.556], [5.498, 5.743, 5.78], [0.172, 4.142, 9.822], [1.29, 6.825, 5.192], [4.812, 10.078, 5.711], [4.214, 8.536, 10.118], [4.319, 4.784, 10.517], [10.279, 5.834, 11.856], [3.788, 0.646, 10.665], [6.309, 0.128, 5.906], [5.06, 5.32, 7.286], [5.508, 8.05, 12.349], [3.947, 6.156, 11.342], [3.362, 4.665, 9.219], [6.863, 2.955, 7.349], [2.055, 2.389, 6.674], [5.223, 2.095, 9.167], [2.832, 8.629, 12.285], [10.346, 6.828, 7.533], [1.585, 2.335, 8.233], [8.13, 5.674, 8.627], [0.902, 0.43, 12.154], [7.427, 0.702, 11.018], [6.115, 1.508, 11.644], [6.619, 6.899, 5.724], [10.256, 1.472, 11.594], [10.374, 1.567, 9.971], [6.844, 6.979, 10.403], [3.594, 10.123, 8.147], [2.75, 7.057, 5.886], [8.25, 4.571, 10.974], [5.86, 4.717, 9.997], [7.095, 9.621, 10.936], [6.418, 1.572, 5.146], [9.166, 7.465, 5.292], [8.749, 0.906, 11.935], [3.431, 10.082, 6.54], [10.021, 4.987, 5.781], [7.791, 7.989, 6.006], [2.642, 0.963, 6.176], [6.151, 4.342, 5.172], [6.517, 0.387, 7.491], [4.079, 7.797, 11.575], [0.282, 8.423, 12.015], [3.373, 9.873, 9.709], [4.789, 1.919, 10.724], [9.66, 3.036, 7.702], [7.276, 5.465, 9.999], [9.029, 7.041, 8.453], [10.364, 6.546, 5.922], [6.956, 3.012, 5.716], [6.589, 1.735, 8.376], [8.534, 3.008, 5.319], [9.867, 3.431, 6.127], [10.223, 3.046, 12.114], [6.933, 8.119, 11.548], [7.341, 9.453, 5.453], [5.971, 7.401, 25.847], [8.363, 9.15, 23.84], [3.163, 0.4, 25.795], [8.186, 5.62, 21.714], [5.642, 2.151, 24.036], [9.78, 0.397, 24.326], [5.97, 0.401, 25.848], [3.114, 9.151, 23.838], [5.506, 3.964, 20.503], [3.262, 3.393, 17.008], [0.008, 0.201, 18.383], [2.79, 9.167, 21.725], [2.746, 2.347, 21.581], [7.114, 9.15, 25.425], [9.438, 3.835, 22.162], [8.152, 9.077, 21.756], [4.529, 7.4, 24.321], [0.073, 7.817, 18.223], [0.291, 7.396, 20.437], [4.296, 1.739, 14.958], [0.978, 4.037, 18.579], [5.642, 5.65, 24.035], [3.113, 2.152, 23.838], [0.721, 0.397, 25.851], [3.113, 5.654, 23.839], [2.777, 0.589, 17.003], [8.411, 3.901, 25.8], [7.947, 2.124, 21.798], [1.866, 5.648, 25.426], [5.97, 3.902, 25.849], [0.391, 9.149, 24.038], [6.961, 3.931, 21.985], [7.116, 5.65, 25.426], [1.866, 2.148, 25.426], [6.927, 0.269, 21.918], [7.115, 2.149, 25.426], [0.721, 3.898, 25.854], [3.162, 3.9, 25.794], [6.243, 2.048, 20.56], [4.276, 7.335, 22.137], [8.363, 2.151, 23.841], [2.755, 4.671, 18.652], [6.998, 7.387, 21.922], [3.163, 7.401, 25.797], [9.778, 7.398, 24.326], [4.53, 3.901, 24.322], [1.678, 7.437, 22.034], [10.041, 9.424, 16.006], [4.22, 5.656, 20.115], [2.837, 5.747, 21.709], [0.391, 5.648, 24.039], [4.291, 0.574, 21.857], [2.644, 6.102, 17.162], [9.523, 7.388, 22.189], [0.39, 2.149, 24.041], [5.568, 7.312, 20.44], [5.541, 7.433, 18.316], [9.478, 0.321, 22.238], [0.722, 7.398, 25.85], [1.867, 9.147, 25.425], [9.779, 3.898, 24.327], [1.604, 4.062, 21.652], [8.412, 7.401, 25.8], [8.412, 0.399, 25.798], [6.765, 5.632, 20.192], [10.456, 3.657, 20.227], [4.53, 0.402, 24.323], [0.223, 0.34, 20.578], [5.641, 9.151, 24.035], [1.275, 2.019, 20.221], [8.363, 5.652, 23.841], [3.649, 3.123, 19.864], [6.67, 9.168, 20.184], [1.388, 7.555, 15.026], [2.699, 8.965, 18.035], [0.359, 5.114, 15.715], [4.208, 3.944, 22.196], [8.093, 9.292, 17.861], [7.691, 5.802, 17.15], [1.781, 6.006, 15.564], [9.759, 9.289, 17.653], [1.57, 2.172, 15.115], [5.545, 0.14, 20.461], [5.432, 7.482, 16.536], [1.497, 9.176, 20.152], [5.23, 5.929, 15.885], [6.743, 8.225, 15.784], [9.46, 9.085, 20.261], [9.65, 5.644, 20.286], [8.726, 3.668, 18.509], [2.968, 1.967, 16.022], [5.909, 3.913, 18.342], [4.265, 9.104, 20.31], [1.833, 6.132, 19.903], [9.255, 1.963, 20.301], [7.438, 4.178, 17.507], [4.059, 8.428, 16.172], [2.756, 5.253, 14.406], [7.401, 3.275, 16.052], [5.242, 0.618, 18.91], [6.295, 2.366, 14.227], [1.77, 0.415, 22.016]]}, "structure_after_r2SCAN": {"cell_angstrom": [10.5, 10.5, 31.0], "elements": "Si Si O O Si O Si O O O O O Si O O O Si O O O O Si O O Si O O O O O Si O O O O O O Si O O Si O O O Si O O O O O O Si O Si O O O Si O Si Si O Si Si Si Si Si O Si O Si O O O O Hf O Hf O O Hf O O Hf Hf Hf O Hf Hf O Hf O O O O O O O O Hf Hf O O O Hf Hf O Hf O O O O O Hf O O Hf Hf O O O Hf O O O O O Hf O O O Hf Hf O O O O Hf Hf Hf O O O O O O Na O O O O Tc Tc O Tc Tc O O O O O O Tc O O O O Tc O O O O Na O", "tags": "111011001010100101001111001110011000111011100111001000000111101000000110222122221111121121111222212122212212221121122211112111211122212211212121111111111111111111111111111111", "positions_angstrom": [[9.706, 7.337, 11.539], [9.867, 4.386, 11.227], [9.495, 7.514, 9.924], [8.092, 8.083, 7.614], [0.189, 2.772, 8.934], [8.303, 7.687, 12.308], [3.524, 4.917, 7.639], [3.116, 3.634, 6.695], [1.809, 9.582, 10.081], [4.098, 6.416, 5.148], [4.172, 3.31, 11.282], [0.769, 2.7, 5.718], [1.472, 9.425, 11.674], [2.774, 8.664, 6.117], [2.64, 6.227, 7.28], [7.666, 1.38, 9.539], [5.498, 5.743, 5.78], [0.169, 4.144, 9.821], [1.29, 6.825, 5.192], [4.812, 10.078, 5.711], [4.216, 8.528, 10.094], [4.319, 4.772, 10.512], [10.27, 5.832, 11.858], [3.775, 0.636, 10.654], [6.309, 0.128, 5.906], [5.06, 5.32, 7.286], [5.5, 8.047, 12.333], [3.957, 6.152, 11.32], [3.363, 4.654, 9.213], [6.863, 2.955, 7.349], [2.055, 2.389, 6.674], [5.215, 2.086, 9.151], [2.829, 8.628, 12.25], [10.346, 6.828, 7.533], [1.585, 2.335, 8.233], [8.13, 5.674, 8.627], [0.901, 0.425, 12.128], [7.43, 0.683, 10.989], [6.111, 1.488, 11.602], [6.619, 6.899, 5.724], [10.253, 1.47, 11.588], [10.374, 1.567, 9.965], [6.832, 6.968, 10.399], [3.594, 10.123, 8.147], [2.75, 7.057, 5.886], [8.247, 4.565, 10.969], [5.861, 4.699, 9.994], [7.094, 9.607, 10.918], [6.418, 1.572, 5.146], [9.166, 7.465, 5.292], [8.743, 0.901, 11.906], [3.431, 10.082, 6.54], [10.021, 4.987, 5.781], [7.791, 7.989, 6.006], [2.642, 0.963, 6.176], [6.151, 4.342, 5.172], [6.517, 0.387, 7.491], [4.077, 7.791, 11.551], [0.266, 8.432, 11.978], [3.364, 9.86, 9.702], [4.775, 1.904, 10.703], [9.66, 3.036, 7.702], [7.272, 5.458, 9.994], [9.029, 7.041, 8.453], [10.364, 6.546, 5.922], [6.956, 3.012, 5.716], [6.589, 1.735, 8.376], [8.534, 3.008, 5.319], [9.867, 3.431, 6.127], [10.212, 3.041, 12.108], [6.928, 8.109, 11.541], [7.341, 9.453, 5.453], [5.868, 7.285, 25.247], [8.26, 9.034, 23.24], [3.06, 0.284, 25.194], [8.078, 5.517, 21.11], [5.539, 2.035, 23.436], [9.677, 0.281, 23.725], [5.867, 0.285, 25.247], [3.011, 9.036, 23.237], [5.407, 3.856, 19.894], [3.227, 3.29, 16.43], [-0.068, 0.067, 17.788], [2.675, 9.012, 21.132], [2.639, 2.246, 20.978], [7.012, 9.034, 24.824], [9.333, 3.706, 21.55], [8.068, 8.97, 21.163], [4.426, 7.285, 23.72], [-0.054, 7.693, 17.628], [0.187, 7.275, 19.825], [4.32, 1.533, 14.533], [0.91, 3.916, 17.98], [5.539, 5.534, 23.435], [3.01, 2.036, 23.238], [0.618, 0.281, 25.25], [3.01, 5.538, 23.238], [2.784, 0.477, 16.624], [8.308, 3.786, 25.199], [7.9, 2.015, 21.203], [1.764, 5.532, 24.825], [5.867, 3.786, 25.249], [0.288, 9.033, 23.437], [6.865, 3.794, 21.35], [7.013, 5.534, 24.825], [1.763, 2.032, 24.825], [6.834, 0.166, 21.376], [7.012, 2.034, 24.825], [0.618, 3.783, 25.253], [3.059, 3.784, 25.193], [6.196, 1.883, 19.905], [4.159, 7.212, 21.523], [8.26, 2.036, 23.241], [2.675, 4.556, 18.049], [6.878, 7.316, 21.276], [3.06, 7.285, 25.196], [9.676, 7.282, 23.725], [4.427, 3.786, 23.721], [1.551, 7.312, 21.454], [9.922, 9.307, 15.412], [4.131, 5.528, 19.513], [2.725, 5.63, 21.115], [0.288, 5.533, 23.438], [4.243, 0.524, 21.218], [2.546, 5.973, 16.562], [9.4, 7.288, 21.586], [0.287, 2.033, 23.44], [5.44, 7.206, 19.817], [5.35, 7.397, 17.722], [9.401, 0.22, 21.627], [0.62, 7.282, 25.25], [1.764, 9.031, 24.824], [9.676, 3.782, 23.726], [1.508, 3.959, 21.049], [8.309, 7.285, 25.2], [8.309, 0.283, 25.198], [6.658, 5.535, 19.595], [10.354, 3.543, 19.601], [4.427, 0.286, 23.722], [0.149, 0.222, 19.96], [5.538, 9.035, 23.434], [1.166, 1.916, 19.64], [8.26, 5.537, 23.24], [3.575, 2.981, 19.269], [6.589, 9.152, 19.522], [1.26, 7.459, 14.519], [2.542, 8.775, 17.403], [0.175, 5.029, 15.217], [4.12, 3.826, 21.59], [7.977, 9.216, 17.268], [7.592, 5.85, 16.718], [1.611, 5.885, 15.003], [9.64, 9.174, 17.055], [1.578, 1.917, 14.62], [5.493, 0.07, 19.885], [5.312, 7.438, 15.924], [1.41, 9.04, 19.551], [5.172, 5.883, 15.262], [6.634, 8.203, 15.228], [9.354, 8.977, 19.656], [9.552, 5.537, 19.711], [8.666, 3.642, 17.966], [2.966, 1.787, 15.553], [5.853, 3.822, 17.741], [4.199, 9.023, 19.775], [1.744, 6.031, 19.308], [9.152, 1.836, 19.673], [7.395, 4.2, 16.966], [3.93, 8.35, 15.521], [2.537, 5.114, 13.817], [7.44, 3.391, 15.467], [5.097, 0.471, 18.315], [6.298, 2.332, 13.836], [1.712, 0.287, 21.396]]}, "run_times": ["melt and quench of 2 cells with the learned potential PET-MAD, 64 runs (174 atoms): 2,402 to 5,936 s each on 4 vCPUs (AMD EPYC, Intel Xeon).", "r²SCAN relaxation, 128 runs (174 atoms): 200 to 1,229 s each on 16 vCPUs (AMD EPYC, Intel Xeon).", "HSE06 single point, 3 runs (174 atoms): 1,116 to 1,695 s each on 16 vCPUs (Intel Xeon)."]}